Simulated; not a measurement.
{"formula": "LiScCoSb", "space_group": "F-43m", "property": "band gap", "method": {"name": "HSE06, without phonons or spin–orbit coupling, but for the values that name the coupling", "program": "dft", "known_error": "In our tests on eight compounds of Cr, Fe, Co or Ni without moments, HSE06's gap was always wider than the measured one, by 0.5 to 2.3 eV, about as much as it lay above plain r²SCAN's."}, "notes": ["HSE06's band edges were sought on its k-mesh, at points where the ground state's bands lie at or near their edges, and where its own levels pointed to a narrower gap. So a place that symmetry doesn't fix is usually taken from those bands, and is only rough.", "The change that spin–orbit coupling makes to the gap is from HSE06 made self-consistent with it.", "Coordinates of k are in the reciprocal axes of the conventional cell.", "The remaining notes are on the crystal's structure and ground state.", "r²SCAN puts the magnetic metals Cr, Fe and Co too low in energy beside many of their compounds, so one that has been made can seem unstable, most of all where that element is among its competing phases."], "values": {"band_gap_eV": 1.31, "gap_type": "indirect", "valence_top_at": "near k = (0.25, 0.25, 0)", "conduction_bottom_at": "near k = (0.33, 0, 0)", "least_direct_gap_eV": 1.63, "least_direct_gap_at": "near k = (0.25, 0.25, 0)", "band_gap_with_spin_orbit_eV": 1.31, "least_direct_gap_with_spin_orbit_eV": 1.59}, "structure": {"cell": {"a": 6.214}, "sites": [["Li", "4a", 0, 0, 0], ["Sc", "4c", 0.25, 0.25, 0.25], ["Co", "4b", 0.5, 0.5, 0.5], ["Sb", "4d", 0.75, 0.75, 0.75]], "relaxed_in": "r²SCAN", "starting_structure": "a calculated one from the Open Quantum Materials Database"}, "ground_state": {"method": "r²SCAN", "program": "dft", "energy_above_hull_meV_per_atom": 145, "band_gap_eV": 1.11, "band_gap_with_spin_orbit_eV": 1.11, "magnetic_order": "none"}, "notes_on_the_results": {"notes": ["At their nearest, the two edges' k-points lie 0.27 Å⁻¹ apart."]}, "run_times": {"this_property": ["HSE06 single point with band energies, 2 runs (4 atoms, bands at 4 k-points): 6 s (4×4×4 k-mesh) and 7 s (6×6×6 k-mesh) on 16 vCPUs.", "HSE06+SOC single point with band energies (4 atoms, 4×4×4 k-mesh, bands at 4 k-points): 25 s on 16 vCPUs (Intel Xeon).", "Together these used 10 vCPU-minutes."]}}